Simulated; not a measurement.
{"formula": "C8H8Br2O", "space_group": "P2_1", "property": "relaxed structure and formation energy", "method": {"name": "r²SCAN+rVV10", "program": "dft", "known_error": "On molecular and organic crystals with hydrogen in our tests, none with a Hubbard U, it put 14 formation energies 0.1 eV per atom below their measured enthalpies, and made volumes 5% too small, on average. Its competing phases and elements may have used any of our builds. Put on one zero, their energies agreed within 0.13 meV per atom in nine of ten, but about one magnetic run in fifty ended in another state."}, "notes": ["The hull is built from a list of measured and predicted phases of these elements, in the same method. Most of those were relaxed by a learned potential and then loosely by DFT, which in a few left the potential's cell as it was.", "The formation energy leaves out zero-point energy, which matters with so much hydrogen.", "The cohesive energy is relative to free atoms, and not to free molecules.", "An organic compound can lie far above the hull and still keep, since its bonds change only over high barriers.", "The groups are judged by their atoms' distances, and leave out bonds to metals.", "A label such as C1 counts that element's sites, in the structure's order.", "The formation energy is relative to graphite, H₂ molecules, O₂ molecules and solid Br₂.", "Our list of phases has no other structure of this formula, so none was compared.", "In a crystal of molecules, the gap in r²SCAN+rVV10 was typically 35 to 45% narrower than by G₀W₀ in our tests."], "values": {"formation_energy_eV_per_atom": -0.148, "energy_above_hull_meV_per_atom": 166, "cohesive_energy_eV_per_atom": 4.68, "band_gap_eV": 3.82, "gap_is_direct": false, "least_direct_gap_eV": 3.85, "density_g_per_cm3": 2.19, "volume_Å3_per_atom": 11.15, "magnetic_order": "none", "covalent_groups_of_non_metals_per_formula_unit": {"C8H8Br2O": 1}, "dimensions_of_bonding": 0, "is_polar": true, "nearest_neighbours_Å": {"H–O": 0.98, "C–H": 1.08, "C–O": 1.36, "C–C": 1.38, "C–Br": 1.89}, "neighbours": {"C1 and C3": "3 C at 1.40 to 1.50 Å", "C2 and C5": "3 H at 1.09 to 1.10 Å and 1 C at 1.50 Å", "C4": "1 O at 1.36 Å and 2 C at 1.39 and 1.40 Å", "C6 and C7": "2 C at 1.38 to 1.40 Å (121 to 123° apart) and 1 Br at 1.89 to 1.91 Å", "C8": "1 H at 1.08 Å and 2 C at 1.38 and 1.39 Å (C–C–C 118°)", "H1, H3, H4, H5, H6, H7 and H8": "1 C at 1.08 to 1.10 Å", "H2": "1 O at 0.98 Å, facing 1 O at 1.97 Å (O–H···O 144°)", "O": "1 H at 0.98 Å and 1 C at 1.36 Å", "Br1 and Br2": "1 C at 1.89 to 1.91 Å"}, "lowest_mixture_of_other_formulas": [{"formula": "C", "share_of_atoms": 0.368}, {"formula": "CH4", "space_group": "I-43m", "share_of_atoms": 0.263, "formation_energy_eV_per_atom": -0.258, "structure_is_from": "the Materials Project"}, {"formula": "(H3O)Br", "space_group": "R3m", "share_of_atoms": 0.263, "formation_energy_eV_per_atom": -0.827, "structure_is_from": "the Materials Project"}, {"formula": "HBr", "space_group": "Cmc2_1", "share_of_atoms": 0.105, "formation_energy_eV_per_atom": -0.264, "structure_is_from": "the Materials Project"}], "energy_above_that_mixture_meV_per_atom": 166}, "measured": ["Measured at 298 K: a = 7.360 Å, b = 4.431 Å, c = 14.025 Å and β = 92.48° (Liu et al., Acta Crystallographica E, 2011; COD 2229461). The relaxed volume is 7.3% smaller. In the measured cell, the relaxed fractional coordinates put every atom but H within 0.23 Å of its measured place, and every H within 0.40 Å. A measured place of H is often rough, above all where it was found with X-rays, which hardly see H and put it too near the atom that it is bonded to.", "Measured: volume 12.03 Å³/atom (298 K, diffraction)."], "structure": {"cell": {"a": 7.228, "b": 4.417, "c": 13.298, "beta": 93.86}, "sites": [["C", "2a", 0.0293, 0, 0.2178], ["C", "2a", 0.0526, 0.3126, 0.3753], ["C", "2a", 0.0537, 0.6038, 0.6959], ["C", "2a", 0.0669, 0.3021, 0.8494], ["C", "2a", 0.2207, 0.1015, 0.196], ["C", "2a", 0.2315, 0.5, 0.6797], ["C", "2a", 0.2423, 0.1995, 0.8283], ["C", "2a", 0.3256, 0.2953, 0.7434], ["H", "2a", 0.0341, 0.9055, 0.5685], ["H", "2a", 0.0471, 0.0511, 0.9688], ["H", "2a", 0.1121, 0.501, 0.3353], ["H", "2a", 0.1684, 0.193, 0.415], ["H", "2a", 0.2176, 0.3224, 0.1584], ["H", "2a", 0.2851, 0.9429, 0.1463], ["H", "2a", 0.3095, 0.1252, 0.2652], ["H", "2a", 0.4622, 0.2152, 0.7282], ["O", "2a", 0.0165, 0.7204, 0.066], ["Br", "2a", 0.3643, 0.6473, 0.5703], ["Br", "2a", 0.3744, 0.9374, 0.9203]], "relaxed_in": "r²SCAN+rVV10", "before_relaxation": {"source": "a measured one from the Crystallography Open Database", "space_group": "P2_1", "cell": {"a": 7.36, "b": 4.431, "c": 14.025, "beta": 92.48}, "sites": [["C", "2a", 0.0211, 0, 0.2154], ["C", "2a", 0.0411, 0.2836, 0.3719], ["C", "2a", 0.06, 0.5866, 0.6995], ["C", "2a", 0.0729, 0.3139, 0.8491], ["C", "2a", 0.208, 0.1103, 0.1929], ["C", "2a", 0.235, 0.4753, 0.6843], ["C", "2a", 0.244, 0.2078, 0.83], ["C", "2a", 0.3255, 0.2886, 0.7471], ["H", "2a", 0.0442, 0.8917, 0.5911], ["H", "2a", 0.0505, 0.1223, 0.9634], ["H", "2a", 0.1151, 0.4245, 0.339], ["H", "2a", 0.1172, 0.1605, 0.4134], ["H", "2a", 0.2022, 0.3204, 0.1763], ["H", "2a", 0.2521, 0.9971, 0.1403], ["H", "2a", 0.289, 0.0837, 0.2478], ["H", "2a", 0.4405, 0.2165, 0.7342], ["O", "2a", 0.0114, 0.7449, 0.0674], ["Br", "2a", 0.361, 0.5926, 0.5745], ["Br", "2a", 0.3722, 0.9578, 0.9204]]}}, "notes_on_the_results": {"notes": ["DFT reaches this structure both by itself and after a learned potential has taken the relaxation's first steps. No distortion of lower symmetry was looked for, except any that an order of spins or orbitals brings, so the crystal may be unstable against one.", "Its volume ends 7% smaller than in the measured structure from which it began. The calculation leaves out thermal and zero-point expansion.", "The strongest bonds, judged by their lengths, form separate C₈H₈OBr₂ groups, and the shortest contact between those is H–O at 1.97 Å. Between atoms other than H it is O–O at 2.82 Å.", "No moments survive from a start with parallel spins.", "The band gap is indirect, from the zone-boundary point k = (0, 0.5, 0) to a point near k = (0, 0.33, 0). At their nearest, the two edges' k-points lie 0.24 Å⁻¹ apart. The least direct gap lies at a point near k = (0, 0.48, 0). Here k is in the reciprocal axes of the conventional cell."]}, "run_times": {"relaxation_and_ground_state": ["The learned potential PET-MAD, first guess at the structure, which DFT may not use (38 atoms): 28 s on 4 vCPUs (AMD EPYC).", "r²SCAN+rVV10 single point, 2 runs (38 atoms, 24 k-points, spin-polarised): 17 s each on 16 vCPUs (Intel Xeon).", "r²SCAN+rVV10 relaxation, 5 runs (38 atoms): from 17 s (24 k-points, 2 steps) to 39 s (24 k-points, 15 steps) on 16 vCPUs (Intel Xeon), summing to 2.3 min.", "r²SCAN+rVV10 single point with band energies, 3 runs (38 atoms, 24 k-points): from 12 s (bands at 19 k-points) to 32 s (bands at 70 k-points) on 16 vCPUs (Intel Xeon), summing to 68 s.", "Together these used 66 vCPU-minutes."]}}